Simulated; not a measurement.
{"subject": "Diffusion of one N adatom on bare Ge(100), with buckled dimers (p(2×2))", "series": ["Adatoms on bare Ge(100), with buckled dimers (p(2×2)), in which the adatom changes", "N adatoms on bare faces of compounds and semiconductors, in which the substrate changes"], "substrate": "The cell has Ge₅₆H₁₆ and one adatom, in 11.31 × 11.31 Å at 90°, and is 25.2 Å high. The slab was cut from the bulk crystal, with 7 atomic layers and an H-capped back. The lowest 2 layers and their H are held. Its lattice constants are r²SCAN+rVV10's. The p(2×2) buckling stands in for the real face's closely related c(4×2). The clean slab was relaxed in each semilocal method, also from one random shake, after which it distorted by up to 0.13 Å in PBEsol (which lowers the cell by 0.02 eV). Each method keeps its own lowest structure, and the others' began from r²SCAN+rVV10's.", "method": {"r²SCAN+rVV10": "Plane-wave PAW in the DFT code, with a cutoff of 510 eV (the middle of a smooth one), 2 × 2 k-points shifted off Γ, Gaussian smearing of 0.01 eV extrapolated to zero, and a dipole correction. Spin is collinear, with a free moment. Each site and saddle is converged to 0.03 eV/Å on DFT's own forces, and each saddle's DFT curvature along its path is negative or nearly zero, unless a doubt says otherwise. Forces had an SCF tolerance of 1e-6 eV an atom, which is looser than the default. Each energy had the default, and the program's search for lower electronic states.", "rev-vdW-DF2": "Converged in the same way in the same cell, with a cutoff of 510 eV. Its points began at r²SCAN+rVV10's, and it had no search of its own for other sites or paths.", "PBEsol": "Converged in the same way in the same cell, with a cutoff of 510 eV. Its points began at r²SCAN+rVV10's, and it had no search of its own for other sites or paths.", "HSE06+D3(BJ)": "Single points on r²SCAN+rVV10's structures, at 510 eV, with the search for lower electronic states. D3 has its published weights, under which its coefficients can jump along a path, so the barriers are HSE06's without it. Only each route's highest saddle was repeated.", "search": "The learned potential PET-MAD-S v1.6.0, corrected to this case's 637 r²SCAN+rVV10 points, proposed the structures. From 19 unlike places it found 40 sites and traced 260 paths between sites. Exchange with the surface's atoms isn't covered. Every energy here is DFT's, but which sites a saddle joins, and the stability of each point in other directions, rest on that corrected potential. Further rounds let routes stop at minima beneath the surface that lie above the lowest site, but DFT converged no lower route, so the sites and routes are the earlier rounds'.", "left_out": "The energies have no zero-point or thermal part, and no spin–orbit coupling. The cell is neutral, and the surface has no defects but those named."}, "known_errors": ["Against 87 measured barriers on flat faces, mostly of metals, r²SCAN+rVV10's median error is 26% (0.08 eV), more often too high than too low, which misses our mark of 20%. Between cases that share an adatom or a substrate and differ by over 0.1 eV, it has the right order in 169 of 186 pairs, with a mean error of 47% of the mean difference. The measurements have errors too, and those of different laboratories sometimes differ severalfold. Only 9 of them aren't on metals (Ge(001), Si(001), TiO2(110), graphene), and there the median error is 31% (0.09 eV), or 26% in PBEsol.", "Against 26 measured adsorption energies of metal atoms, nearly all on metals, r²SCAN+rVV10's median error is 26% (0.53 eV; always guessing the measured median gives 15%), and it binds too strongly in 21. That misses our mark of 10%.", "A harder search from other starts, begun on another potential, was made for 19 random cases of this sort (4 slower ones, on the less symmetric faces above all, had not ended, and may do worse). It changed 1 of 18 barriers by over 0.03 eV (+0.12 eV), and 3 more had a value in only one of the searches. Rearranged structures are only met by chance, and it met one over 0.1 eV below the usual search's lowest in 4 of those cases. In one its lowest site was 0.1 eV (3%) lower.", "Thicker or wider slabs of this sort weren't tried with an adatom."], "meanings": "An adsorption energy is from the clean slab and the free atom, and is negative where the atom binds. A barrier for hopping is the highest saddle on the lowest route that was found from the adatom's lowest site to a copy of it, less that site's energy. A structure counts as rearranged, and not as a site, if an atom of the slab has left its place, or if the adatom lies over 2 Å below where it would touch the slab from above (by covalent radii).", "doubts": ["Some of these results are doubtful; see the notes after them."], "energies_eV": {"barrier for hopping, in the easiest direction": {"r²SCAN+rVV10": 0.69, "rev-vdW-DF2": 0.634, "HSE06": 0.662}, "adsorption energy": {"r²SCAN+rVV10": -3.716, "rev-vdW-DF2": -4.238, "PBEsol": -4.323, "HSE06+D3(BJ)": -3.571}, "adsorption energy in the rearranged structure": {"r²SCAN+rVV10": -3.789}}, "not_found": ["r²SCAN+rVV10 has no barrier for hopping in any other direction, as it didn't converge on a saddle at the top of the path.", "The barrier for hopping in the easiest direction isn't given in PBEsol, as another site is lower there, from which no route was traced."], "agreement_between_methods": ["The barrier for hopping spans 0.056 eV among these 3 methods, or 8% of their mean size.", "The adsorption energy spans 0.752 eV among these 4 methods, or 19% of their mean size.", "They agree on the sign of each energy that more than one of them gives."], "routes_in_r²SCAN+rVV10": {"barrier for hopping, in the easiest direction": "The route runs along the dimer rows. On the corrected potential the route has 11 moves, of 0.1, 0.1, 0.2, 0.2, 0.1, 0.1, 3.3, 0.2, 1.1, 0.2 and 3.3 Å, and advances by (5.7, 5.7) Å. A move of under 0.3 Å is the surface's own rearrangement, such as a dimer's flip."}, "sites_and_saddles_in_r²SCAN+rVV10": {"lowest site": {"nearest_neighbours_A": "1 Ge at 1.75, 1 Ge at 1.79", "height_over_the_clean_slab's_outermost_atom_A": 0.33, "most_displaced_atom_of_the_slab": "Ge, by 0.50 Å", "adatom's_Bader_charge_e": -1.41, "adatom's_Hirshfeld_moment_muB": 0.11, "cell's_moment_muB": 1.0, "highest_filled_and_lowest_empty_level_at_the_sampled_k_points_from_the_vacuum_eV": {"r²SCAN+rVV10": [-4.91, -4.57], "HSE06+D3(BJ)": [-4.97, -4.37]}, "atoms_around_the_adatom_A": "N 0.00 0.00 0.00; Ge 1.25 -0.76 -0.96; Ge -0.95 1.43 -0.50; Ge -2.61 0.27 -1.98; Ge 0.07 -2.66 -1.95; Ge 0.26 3.08 -1.98; Ge 3.14 0.47 -1.93; Ge -1.16 -1.12 -3.46; Ge -1.63 -3.52 -0.29; Ge -3.36 -1.87 -1.12"}, "saddle of the hop in the easiest direction": {"energy_over_the_lowest_site_eV": 0.69, "nearest_neighbours_A": "1 Ge at 1.78, 1 Ge at 1.86", "height_over_the_clean_slab's_outermost_atom_A": -0.15, "most_displaced_atom_of_the_slab": "Ge, by 1.15 Å, with its neighbours 1 Ge at 2.49, 1 Ge at 2.52, 1 Ge at 2.53 Å", "adatom's_Bader_charge_e": -1.35, "adatom's_Hirshfeld_moment_muB": 0.2, "cell's_moment_muB": 1.0, "highest_filled_and_lowest_empty_level_at_the_sampled_k_points_from_the_vacuum_eV": {"r²SCAN+rVV10": [-4.93, -4.75], "HSE06+D3(BJ)": [-5.02, -4.58]}, "adatom's_rough_share_of_the_motion_along_the_path": 0.39, "atoms_around_the_adatom_A": "N 0.00 0.00 0.00; Ge -1.76 -0.23 -0.21; Ge 0.75 0.49 -1.63; Ge 1.52 2.04 0.23; Ge -0.87 1.65 -3.07; Ge -2.28 -2.42 -1.42; Ge 2.05 -1.20 -2.85; Ge -0.20 3.67 -0.65; Ge -3.59 1.41 0.20; Ge -2.35 2.88 -1.45"}, "other site 1": {"energy_over_the_lowest_site_eV": 0.021, "nearest_neighbours_A": "1 Ge at 1.81, 2 Ge at 1.95", "height_over_the_clean_slab's_outermost_atom_A": -0.67, "most_displaced_atom_of_the_slab": "Ge, by 1.25 Å, with its neighbours 1 N at 1.81, 1 Ge at 2.55 Å", "adatom's_Bader_charge_e": -1.49, "adatom's_Hirshfeld_moment_muB": 0.13, "cell's_moment_muB": 1.0, "highest_filled_and_lowest_empty_level_at_the_sampled_k_points_from_the_vacuum_eV": {"r²SCAN+rVV10": [-4.94, -4.67]}, "atoms_around_the_adatom_A": "N 0.00 0.00 0.00; Ge 0.45 -1.72 0.35; Ge -1.53 1.06 0.59; Ge 1.59 0.64 -0.94; Ge 0.26 1.77 -2.62; Ge -1.39 -2.79 -1.05; Ge -1.09 3.02 -0.97; Ge 2.68 2.19 0.70; Ge -2.49 -1.15 -2.48; Ge -3.67 0.32 -0.86; Ge 3.02 -1.11 -2.19; Ge 1.05 3.89 -0.19; Ge -1.14 0.29 -3.91"}, "other site 2": {"energy_over_the_lowest_site_eV": 0.032, "nearest_neighbours_A": "1 Ge at 1.72, 1 Ge at 1.79", "height_over_the_clean_slab's_outermost_atom_A": 0.17, "most_displaced_atom_of_the_slab": "Ge, by 0.57 Å", "adatom's_Bader_charge_e": -1.42, "adatom's_Hirshfeld_moment_muB": 0.0, "atoms_around_the_adatom_A": "N 0.00 0.00 0.00; Ge 1.06 -1.06 -0.83; Ge -1.26 1.26 0.19; Ge -2.74 0.11 -1.73; Ge -0.11 2.74 -1.73; Ge -0.21 -2.93 -1.81; Ge 2.93 0.22 -1.81; Ge -1.42 -1.34 -3.27; Ge 1.34 1.42 -3.27"}, "rearranged structure": {"energy_over_the_lowest_site_eV": -0.073, "place": "beneath the surface", "nearest_neighbours_A": "2 Ge at 1.95, 1 Ge at 2.05, 1 Ge at 2.11", "height_over_the_clean_slab's_outermost_atom_A": -2.77, "most_displaced_atom_of_the_slab": "Ge, by 0.94 Å, with its neighbours 1 N at 1.95, 1 Ge at 2.39, 1 Ge at 2.43, 1 Ge at 2.57 Å", "adatom's_Bader_charge_e": -1.5, "adatom's_Hirshfeld_moment_muB": 0.04, "cell's_moment_muB": 1.0, "highest_filled_and_lowest_empty_level_at_the_sampled_k_points_from_the_vacuum_eV": {"r²SCAN+rVV10": [-4.86, -4.41]}, "atoms_around_the_adatom_A": "N 0.00 0.00 0.00; Ge -0.86 -0.60 -1.64; Ge 0.79 1.79 0.01; Ge 1.49 -0.81 1.15; Ge -1.33 0.22 1.62; Ge -2.43 -2.00 -0.47; Ge -1.01 2.69 1.37; Ge -0.05 -1.59 2.95; Ge 2.54 1.37 1.83; Ge -0.97 -3.19 1.18; Ge 0.59 -1.87 -3.12; Ge 1.97 2.56 -1.92; Ge 3.28 -1.87 -0.22; Ge -3.64 -0.55 1.07; Ge -2.24 0.98 -3.05"}}, "clean_surface": {"band_edges_on_a_Γ_centred_2x2_mesh_from_the_vacuum_eV": {"r²SCAN+rVV10": [-4.95, -4.65], "HSE06+D3(BJ)": [-5.05, -4.41]}, "the_same_at_the_k_points_of_the_adatom's_runs,_which_can_miss_the_edges": {"r²SCAN+rVV10": [-5.0, -4.58], "HSE06+D3(BJ)": [-5.1, -4.34]}}, "free_atom": {"moment_muB": {"r²SCAN+rVV10": 3.0, "rev-vdW-DF2": 3.0, "PBEsol": 3.0, "HSE06+D3(BJ)": 3.0}}, "notes_on_the_results": {"doubts": ["The search in r²SCAN+rVV10 ended with a site or path that DFT hadn't converged and that might change a barrier.", "The search in r²SCAN+rVV10 stopped at its limit of paths or time, with rival routes untraced, so a barrier may be too high, and the direction that is called the easiest is only the easiest that was found.", "r²SCAN+rVV10 converged on a lower saddle than the one given, which the search's last paths don't include, so it may have missed a lower route.", "The search met a structure in which the atom has gone beneath the surface, or displaced or reacted with its atoms, and which is 0.07 eV lower in r²SCAN+rVV10. So any barriers are those of a metastable adatom, and the barrier to that structure, which wasn't calculated, may be lower.", "In r²SCAN+rVV10 a path between sites that is lower than the hop leads down into a rearranged structure, on the corrected potential. It wasn't counted as a hop, so the atom may well sink or react before it hops, and no rates are given.", "At the other site 1 an atom far from the adatom has moved by 0.9 Å, so its energy probably depends on the cell's size.", "In r²SCAN+rVV10 the other site 2 has partly filled or nearly touching levels, so the energy and moment there may depend on the cell and the k-mesh, and no polaron was sought."]}, "run_times": ["r²SCAN+rVV10 relaxation of a clean slab (72 atoms): 146 s on 16 vCPUs (AMD EPYC).", "search for sites and paths on the learned potential PET-MAD-S v1.6.0 (73 atoms): 2,609 s on 8 vCPUs (Intel Xeon).", "r²SCAN+rVV10 single points that steer the search in the DFT code, 58 runs (73 atoms): 102 to 741 s each on 16 vCPUs (AMD EPYC, AMD EPYC 9755, Intel Xeon, Intel Xeon 6975P-C, Intel Xeon Platinum 8124M).", "search for sites and paths on the learned potential PET-MAD-S v1.6.0, corrected to the DFT points so far, 19 runs (73 atoms): 2,145 to 8,473 s each on 16 vCPUs (AMD EPYC, Intel Xeon).", "r²SCAN+rVV10 points that settle a minimum, and its search for lower states, in the DFT code, 7 runs (73 atoms): 357 to 1,223 s each on 16 vCPUs (AMD EPYC, Intel Xeon).", "r²SCAN+rVV10 points that settle a saddle, and its search for lower states, in the DFT code, 5 runs (73 atoms): 269 to 915 s each on 16 vCPUs (AMD EPYC, Intel Xeon).", "r²SCAN+rVV10 single points that steer the search in the DFT code, 74 runs (73 atoms): 12 to 43 s each on one H100.", "r²SCAN+rVV10 points that settle a minimum, and its search for lower states, in the DFT code, 12 runs (73 atoms): 48 to 98 s each on one H100.", "r²SCAN+rVV10 points that settle a saddle, and its search for lower states, in the DFT code, 34 runs (73 atoms): 31 to 164 s each on one H100.", "r²SCAN+rVV10 single point of a clean slab, with the search for lower states, in the DFT code (72 atoms): 133 s on 16 vCPUs (AMD EPYC).", "r²SCAN+rVV10 states of a free atom in the DFT code (1 atoms): 41 s on 8 vCPUs (AMD EPYC).", "r²SCAN+rVV10 single point of a clean slab, for its band edges, in the DFT code (72 atoms): 8 s on one H100.", "rev-vdW-DF2 relaxation of a clean slab, 2 runs (72 atoms): 37 to 147 s each on 16 vCPUs (AMD EPYC).", "rev-vdW-DF2 single point of a clean slab, with the search for lower states, in the DFT code (72 atoms): 95 s on 16 vCPUs (AMD EPYC).", "rev-vdW-DF2 states of a free atom in the DFT code (1 atoms): 34 s on 8 vCPUs (AMD EPYC).", "rev-vdW-DF2 points that settle a minimum, and its search for lower states, in the DFT code, 3 runs (73 atoms): 38 to 83 s each on one H100.", "rev-vdW-DF2 points that settle a saddle, and its search for lower states, in the DFT code (73 atoms): 50 s on one H100.", "PBEsol relaxation of a clean slab, 2 runs (72 atoms): 24 to 127 s each on 16 vCPUs (AMD EPYC).", "PBEsol single point of a clean slab, with the search for lower states, in the DFT code (72 atoms): 81 s on 16 vCPUs (AMD EPYC).", "PBEsol states of a free atom in the DFT code (1 atoms): 15 s on 8 vCPUs (AMD EPYC).", "PBEsol points that settle a minimum, and its search for lower states, in the DFT code, 3 runs (73 atoms): 38 to 48 s each on one H100.", "PBEsol points that settle a saddle, and its search for lower states, in the DFT code (73 atoms): 72 s on one H100.", "HSE06+D3(BJ) single point of a clean slab, with the search for lower states, in the DFT code (72 atoms): 41 s on one H200.", "HSE06+D3(BJ) states of a free atom in the DFT code (1 atoms): 25 s on 8 vCPUs (AMD EPYC).", "HSE06+D3(BJ) single point of a clean slab, for its band edges, in the DFT code (72 atoms): 12 s on one H200.", "HSE06+D3(BJ) single points, with the search for lower states, in the DFT code (73 atoms): 123 s on one H100."]}